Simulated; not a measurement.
{"formula": "Ti2Ge3Si", "space_group": "C222_1", "property": "dilute substitutional solute", "of": {"solute": "Ga"}, "method": {"name": "r²SCAN supercell, relaxed in a fixed cell and corrected for its strain", "program": "dft", "known_error": "In pure non-magnetic metals, plain r²SCAN missed 22 measured heats of solution by 0.13 eV on average and up to 0.5, 32 changes of volume by 0.6 Å³ and up to 3.8, with transition metals' the worst, and 18 bindings with a vacancy by 0.07 eV and up to 0.2, and all three heats at saturation were 0.3 to 0.7 eV too high; no compound was checked."}, "notes": ["One atom of Ga took the place of one of Si or Ge or Ti in a supercell of 48 atoms that repeats every 9.9 Å, and the atoms were relaxed in the fixed cell. Each of five unlike sites was calculated.", "No site between the atoms was calculated. Each relaxation kept its starting symmetry, so a lower form with less would have been missed. Zero-point motion and the entropy of vibrations are left out.", "An element's sites are numbered in the order in which the structure lists them."], "structure": {"cell": {"a": 4.967, "b": 8.526, "c": 8.701}, "sites": [["Ti", "4a", 0.2468, 0, 0], ["Ti", "4b", 0, 0.2484, 0.25], ["Ge", "4b", 0, 0.5824, 0.25], ["Ge", "8c", 0.2443, 0.1661, 0.5032], ["Si", "4b", 0, 0.9156, 0.25]], "relaxed_in": "r²SCAN", "starting_structure": "an ordered model of a disordered alloy, made by putting other elements into a structure from the Materials Project or the Crystallography Open Database and relaxing it with the learned potential PET-OMat"}, "values": {"replaces": "Si", "heat_of_solution_from_its_element_eV": -0.15, "chemical_potential_of_the_replaced_atom_for_that_heat_from_its_element_eV": -0.27, "heat_of_solution_at_saturation_eV": -0.06, "change_of_volume_Å3_per_solute_atom": 3.4}, "ground_state": {"method": "r²SCAN", "program": "dft", "energy_above_hull_meV_per_atom": 77, "magnetic_order": "none"}, "notes_on_the_results": {"notes": ["Its heat of solution on Si is −0.15 eV, counted from α-Ga (space group Cmce), so dissolving it gives off heat. That is for the growth of the host that favours the solute most, with a chemical potential, counted from the element at 0 K, of −0.27 eV for Si, in equilibrium with elemental Ge and solid Ti₅Ge₄ from the Materials Project. It would be 0.00 eV on Ge1, 0.02 eV on Ge2, 2.66 eV on Ti2 and 2.69 eV on Ti1, in the growth that favours each. At saturation the heat on Si is −0.06 eV, with chemical potentials, counted from the elements at 0 K, of −0.09 eV for Ga and −0.27 eV for Si, in equilibrium with elemental Ge, solid Ti₅Ge₄ from the Materials Project and solid TiGa₃ from the Materials Project. With little or no cost even then, it may dissolve far beyond the dilute limit, or form a compound that isn't listed. The host lies 77 meV per atom above its competing phases, which set the chemical potentials. Its own atoms' are on average that much higher, and one element's may be several times that, which would shift the heats.", "Relaxing moves the nearest atoms: 5 Ge by under 0.01 Å on average; 5 Ti by 0.05 Å outwards on average. By the cell's stress and the host's bulk modulus, each atom of Ga would swell the crystal by 3.4 Å³, or 22% of a mean atom's volume. No moment was put on the solute."]}, "run_times": {"this_property": ["Choice of a supercell: 3 s on 16 vCPUs (AMD EPYC).", "r²SCAN single point, 13 runs: from 14 s (12 atoms, 864 k-points) to 3.7 min (48 atoms, 6×6×6 k-mesh) on 16 vCPUs (AMD EPYC), summing to 21 min.", "r²SCAN relaxation in a fixed cell, 10 runs (48 atoms, 3×3×3 k-mesh): from 39 s (4 steps) to 67 s (8 steps) on 16 vCPUs (AMD EPYC), summing to 8.8 min.", "Together these used 7.9 vCPU-hours.", "Its runs, timed or not, include those on the perfect crystal, but not any shared ones behind its elements' energies and its competing phases."]}}